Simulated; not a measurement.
{"formula": "CrSn(PO4)2", "space_group": "P2_1/m", "property": "lattice thermal conductivity", "of": {"temperature_K": 600}, "method": {"name": "the phonons' Boltzmann equation with three-phonon, four-phonon and isotope scattering but none by spins, and wave-like tunnelling between branches, on forces from r²SCAN+U", "program": "The DFT code, phono3py 4.13 and FourPhonon 1.3, with our own scripts for the force constants", "known_error": "In our test of r²SCAN near 300 K on 7 crystals with such strongly damped phonons, it was typically a factor of 1.4 from the measured value, and mostly too low. None of those was a metal or a magnet, or held hydrogen."}, "notes": ["The crystal is taken as perfectly ordered, and any mixing of its elements on one kind of site, as in a solid solution, would usually lower the conductivity, and greatly if their masses differ widely.", "The conductivity is a mean over directions, for the perfect lattice as it is at 0 K, whether or not that survives to this temperature.", "The force constants were fitted to the forces in 36 randomly displaced supercells, with Born charges found by perturbation theory with PBEsol+U, on the crystal as relaxed in that, with a U of 2.8 eV on Cr.", "The strongest bonds set the cubic forces' share, which says little of a loosely held atom.", "The carriers' medians are weighted by the heat that each mode carries, and that of the free path needn't be the product of the other two. These medians follow whichever modes still carry the heat, so more scattering can raise them.", "Branches are counted from the lowest at each wavevector.", "The phonons' mesh has 315 wavevectors, and a listed mode's share of the heat is that of all its equivalent wavevectors together. The modes nearest Γ also stand for the longer waves that the mesh misses, so their shares, and those of the lowest frequencies, depend on the mesh. The four-phonon rates are sampled at random, so the lifetime and share of a mode that is scattered mostly that way can be far off.", "Tunnelling between branches is in the conductivity, and is left out of the shares of the heat and of the medians.", "An element's sites are numbered in the order in which the structure lists them.", "The heat capacity and the diffusivity too are the vibrations' alone.", "Wavevectors q are in the reciprocal axes of the conventional cell.", "The values leave out spin–orbit coupling.", "The remaining notes are on the crystal's structure and ground state.", "In our tests on oxides, the gap in r²SCAN with a U missed measured ones by 0.5 eV on average, and was about as often too wide as too narrow.", "r²SCAN+U can choose the wrong magnetic order, or give one to a crystal that really has none."], "caution": "Some of these results are doubtful; see the notes after them.", "structure": {"cell": {"a": 4.934, "b": 6.034, "c": 9.96, "beta": 91.54}, "sites": [["Cr", "2e", 0.0912, 0.25, 0.2181], ["Sn", "2e", 0.4387, 0.25, 0.7174], ["P", "2e", 0.6085, 0.25, 0.4087], ["P", "2e", 0.8823, 0.25, 0.904], ["O", "2e", 0.1834, 0.25, 0.8701], ["O", "2e", 0.3051, 0.25, 0.3895], ["O", "2e", 0.6856, 0.25, 0.5597], ["O", "2e", 0.8532, 0.25, 0.053], ["O", "4f", 0.2741, 0.5554, 0.1687], ["O", "4f", 0.2556, 0.5457, 0.6591]], "relaxed_in": "r²SCAN+U (U = 1 eV on Cr)", "starting_structure": "a calculated one from the Materials Project"}, "values": {"conductivity_W_per_m_K": 2.3, "conductivity_by_axis_W_per_m_K": {"a": 2.3, "b": 2.4, "c": 2.3}, "principal_conductivities_W_per_m_K": [1.8, 2.4, 2.7], "isotopically_pure_conductivity_W_per_m_K": 2.3, "conductivity_in_100_nm_grains_W_per_m_K": 1.9, "conductivity_by_axis_within_one_100_nm_grain_W_per_m_K": {"a": 1.8, "b": 2.0, "c": 1.8}, "frequency_below_which_heat_is_carried_in_100_nm_grains_cm-1": {"50%": 61, "90%": 207}, "percent_of_heat_by_the_lowest_three_branches_in_100_nm_grains": 71, "lattice_thermal_diffusivity_mm2_per_s": 0.8, "isochoric_heat_capacity_MJ_per_m3_K": 2.91, "heat_carriers": {"median_free_path_nm": 16, "median_speed_km_per_s": 2.8, "median_lifetime_ps": 5.3, "percent_of_heat_capacity_that_carries_half_the_heat": 0.62}, "frequency_below_which_heat_is_carried_cm-1": {"50%": 53, "90%": 165}, "percent_of_heat_by_frequency_cm-1": {"0 to 50": 47, "50 to 100": 36, "100 to 150": 6, "150 to 200": 3, "200 to 250": 2, "250 to 300": 1, "300 to 350": 1, "350 to 400": 1, "over 400": 4}, "percent_of_heat_by_branch": {"1": 25, "2": 33, "3": 20, "4": 4, "5": 3, "6": 1, "7 to 72": 14}, "modes_that_carry_the_most_heat": [{"branch": 2, "at": "q = (0, 1/7, 0)", "equivalent_wavevectors": 2, "frequency_cm-1": 26, "speed_km_per_s": 3.2, "lifetime_ps": 40, "percent_of_heat": 4.0}, {"branch": 2, "at": "q = (0, 0, 1/5)", "equivalent_wavevectors": 2, "frequency_cm-1": 22, "speed_km_per_s": 3.3, "lifetime_ps": 37, "percent_of_heat": 3.1}, {"branch": 3, "at": "q = (1/9, 0, 0)", "equivalent_wavevectors": 2, "frequency_cm-1": 36, "speed_km_per_s": 4.6, "lifetime_ps": 16, "percent_of_heat": 2.9}, {"branch": 2, "at": "q = (0, 1/7, 1/5)", "equivalent_wavevectors": 4, "frequency_cm-1": 41, "speed_km_per_s": 3.8, "lifetime_ps": 13, "percent_of_heat": 2.8}, {"branch": 2, "at": "q = (1/9, 1/7, 0)", "equivalent_wavevectors": 4, "frequency_cm-1": 38, "speed_km_per_s": 3.3, "lifetime_ps": 14, "percent_of_heat": 2.5}, {"branch": 2, "at": "q = (1/9, 0, 0)", "equivalent_wavevectors": 2, "frequency_cm-1": 23, "speed_km_per_s": 3.4, "lifetime_ps": 24, "percent_of_heat": 2.4}, {"branch": 2, "at": "q = (1/9, 0, −1/5)", "equivalent_wavevectors": 2, "frequency_cm-1": 28, "speed_km_per_s": 3.2, "lifetime_ps": 26, "percent_of_heat": 2.0}, {"branch": 1, "at": "q = (1/9, 1/7, −1/5)", "equivalent_wavevectors": 4, "frequency_cm-1": 38, "speed_km_per_s": 3.1, "lifetime_ps": 14, "percent_of_heat": 1.9}], "heat_capacity_weighted_anharmonic_linewidth_percent_of_frequency": 4.1, "cubic_forces_at_classical_thermal_displacements_percent_of_harmonic": 18, "four_phonon_percent_of_heat_carrying_phonons_scattering": 18, "tunnelling_percent_of_conductivity": 18}, "ground_state": {"method": "r²SCAN+U", "program": "dft", "energy_above_hull_meV_per_atom": 95, "magnetic_order": "antiferromagnetic"}, "notes_on_the_results": {"notes": ["The direction of the lowest principal value lies 43° from a.", "The forces are those of the antiferromagnetic state that was calculated, at 0 K. Its spins or orbitals then have less symmetry than the crystal, so the fit averages the force constants over their domains, and misses the harmonic forces by 0.6%. Heat that the spins carry is left out, and so is their scattering of phonons. That scattering would lower the lattice's part, above all where the spins are disordered. In our test at 300 K, MnF₂, MnO and MnTe, and NiO and Fe₂O₃ with a U, came out at 0.7 to 1.4 times their measured conductivities, but Cr₂O₃ at 3.4 times.", "The conductivity would be 21% higher without four-phonon scattering, and 1% lower in the relaxation-time approximation.", "Our own correction for the longest sound waves, which phono3py's mesh samples poorly, gives 13% of the conductivity.", "The grains' walls are taken to scatter every phonon. The conductivity in grains includes 0.43 W/(m K) of tunnelling, which was calculated again with the walls' scattering added to the modes' widths. The values by axis within one grain include tunnelling.", "Tunnelling isn't calculated again for the mean values without four-phonon scattering and with one isotope of each element, but is held at 0.43 W/(m K).", "By the fitted force constants, the lowest optical mode at Γ is 61 cm⁻¹, moving the atoms mostly along a, with 39% of its kinetic energy on O (17% on O5), 37% on Sn and 16% on P (12% on P2); and the lowest mode of the waves that double the cell, at q = (0, 0, 1/2), is 39 cm⁻¹, moving the atoms mostly along a, with 36% of its kinetic energy on O (13% on O5), 35% on Sn, 17% on P (11% on P2) and 12% on Cr. Under 40 cm⁻¹ the fit can be off by tens of cm⁻¹, and can hide a weak instability. A mode can be low because its atoms are heavy, so these shares needn't show which atom is held most loosely.", "At 600 K its phonons are strongly damped. Heat then also shifts their frequencies, which is left out, and can change the value by a third or more.", "A separate calculation of its harmonic spectrum, by frozen waves, found no imaginary mode at its own wavevectors."]}, "run_times": {"this_property": ["Drawing of randomly displaced supercells: 4 s on 4 vCPUs (AMD EPYC).", "r²SCAN+U single point, 40 runs (spin-polarised): from 55 s (192 atoms, 3 k-points) to 8.7 min (240 atoms, 6 k-points) on 16 vCPUs, summing to 2.1 h.", "PBEsol+U single point, 3 runs (48 atoms, spin-polarised): from 22 s to 32 s (both of those: 18 k-points) on 16 vCPUs (Intel Xeon), summing to 84 s.", "PBEsol+U search for the lowest filling of the orbitals (48 atoms, 9 k-points, spin-polarised, light settings): 15 s on 16 vCPUs (Intel Xeon).", "PBEsol+U relaxation (48 atoms, 32 k-points, spin-polarised, 8 steps): 55 s on 16 vCPUs (Intel Xeon).", "PBEsol+U single point with band energies, 2 runs (48 atoms, 64 k-points, spin-polarised): 77 s (bands at 23 k-points) and 2.6 min (bands at 155 k-points) on 16 vCPUs (Intel Xeon).", "PBEsol+U DFPT permittivity and Born charges with their ground state (48 atoms, 64 k-points, further k-points of its own for the field's response, spin-polarised): 7.8 min on 16 vCPUs (Intel Xeon).", "phono3py and FourPhonon, phonon Boltzmann transport with three-phonon scattering and randomly sampled four-phonon processes, after a fit of force constants to given forces (24 atoms, 315 three-phonon q-points): 9.5 min on 16 vCPUs (AMD EPYC).", "Together these used 41 vCPU-hours."]}}